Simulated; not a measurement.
{"formula": "BaLaRhO4", "space_group": "I4mm", "property": "lattice thermal conductivity", "of": {"temperature_K": 300}, "method": {"name": "harmonic phonons by finite displacements in r²SCAN", "program": "Our DFT code for the forces and phonopy 4.13 for the interpolation, with our own scripts for the force constants and sums", "known_error": "In our tests of r²SCAN, 11 of 136 crystals with a measured structure had an imaginary mode, and in 7 crystals whose lowest mode was at 20i to 73i cm⁻¹, VASP's lay within 9 cm⁻¹ of it."}, "notes": ["The electrons are smeared by 0.15 eV, which weakens any anomaly that comes from the Fermi surface.", "In a metal an imaginary mode can depend on the functional: in our test on a compound without moments, one of about 70i cm⁻¹ in r²SCAN was a real 75 in PBEsol.", "The k-points can move a metal's low modes far: in our tests a denser mesh raised one by half in one metal, and made a large imaginary one real in another.", "Wavevectors q are in the reciprocal axes of the conventional cell."], "caution": "The crystal's structure or ground state is in some doubt; see the notes after the results.", "structure": {"cell": {"a": 4.007, "c": 12.703}, "sites": [["Ba", "2a", 0, 0, 0], ["La", "2a", 0, 0, 0.2814], ["Rh", "2a", 0, 0, 0.6379], ["O", "2a", 0, 0, 0.4686], ["O", "2a", 0, 0, 0.8004], ["O", "4b", 0, 0.5, 0.16]], "relaxed_in": "r²SCAN", "starting_structure": "a calculated one from the Alexandria database"}, "values": {"conductivity_W_per_m_K": null}, "ground_state": {"method": "r²SCAN", "program": "our DFT code", "energy_above_hull_meV_per_atom": 26, "magnetic_order": "none"}, "notes_on_the_results": {"notes": ["No conductivity was calculated, since the Boltzmann equation needs every phonon to be real.", "There are imaginary modes at 1 of the 4 wavevectors that were calculated. The lowest calculated mode is 15i cm⁻¹ at q = (1/2, 1/2, 0). It has 54% of its kinetic energy on La and 44% on O, and moves the atoms mostly perpendicular to c. O moves furthest. So the crystal, as calculated, would probably distort at 0 K, unless zero-point motion prevents it. Heat can make such a structure stable, which harmonic phonons can't show. The interpolation between the waves goes down to 38i cm⁻¹, which may be its own error.", "The remaining notes are on the crystal's structure and ground state.", "The ground state's bands, in r²SCAN, touch or overlap only slightly, and that functional can close a real gap."]}, "run_times": {"this_property": ["Our DFT code, r²SCAN single point, 2 runs (7 atoms): 17 s (1,024 k-points) and 29 s (2,304 k-points) on 4 vCPUs (AMD EPYC).", "Our DFT code, r²SCAN single point, 46 runs: from 18 s (7 atoms, 1,024 k-points) to 2.2 min (14 atoms, 1,152 k-points) on 16 vCPUs, summing to 33 min.", "phonopy, phonon spectrum and thermal properties from given force constants (7 atoms): 2 s on 4 vCPUs (AMD EPYC).", "phonopy, phonon density of states from given force constants (7 atoms): 2 s on 4 vCPUs (AMD EPYC).", "Together these used 8.9 vCPU-hours."]}}